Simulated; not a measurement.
{"formula": "SrMg2PtGa", "space_group": "I4mm", "property": "relaxed structure and formation energy", "method": {"name": "r²SCAN", "program": "our DFT code", "known_error": "On alloys and other crystals with few anions or none in our tests, it missed measured formation enthalpies by 0.05 eV per atom and volumes by 1.5% on average. Its competing phases and elements may have used any of our builds. Put on one zero, their energies agreed within 0.13 meV per atom in nine of ten, but about one magnetic run in fifty ended in another state."}, "notes": ["A learned potential took the relaxation's first steps, and DFT finished it. No distortion of lower symmetry was looked for, except any that an order of spins or orbitals brings, so the crystal may be unstable against one.", "The values with spin–orbit coupling rest on a further run, with no atom moved. All the others leave it out. In our tests on six compounds, our DFT code and VASP differed by 0.01 eV per atom on average in the coupling's effect on the formation energy.", "The hull is built from a list of measured and predicted phases of these elements, in the same method. Most of those were relaxed by a learned potential and then loosely by DFT, which in a few left the potential's cell as it was.", "In our tests the cohesive energies of 22 transition metals missed by 0.4 eV per atom on average, and a compound carries its elements' errors in proportion.", "The states at the Fermi level are averaged over about 0.1 eV.", "The formation energy is relative to fcc Sr (ferromagnetic in r²SCAN, unlike the real metal; the moments lower that metal by about 8 meV per Sr atom), hcp Mg, fcc Pt and α-Ga.", "Our list of phases has no other structure of this formula, so none was compared."], "values": {"formation_energy_eV_per_atom": -0.614, "energy_above_hull_meV_per_atom": 54, "cohesive_energy_eV_per_atom": 3.36, "band_gap_eV": 0.0, "states_at_fermi_level_per_eV_per_atom": 0.5, "unenhanced_sommerfeld_coefficient_mJ_per_K2_per_mol_of_atoms": 1.18, "density_g_per_cm3": 5.8, "volume_Å3_per_atom": 22.96, "magnetic_order": "none", "formation_energy_with_spin_orbit_eV_per_atom": -0.598, "band_gap_with_spin_orbit_eV": 0.0, "states_at_fermi_level_with_spin_orbit_per_eV_per_atom": 0.49, "dimensions_of_bonding": 3, "is_polar": true, "nearest_neighbours_Å": {"Pt–Ga": 2.49, "Mg–Pt": 2.7, "Sr–Ga": 3.36}, "neighbours": {"Sr": "4 Ga at 3.36 Å, 4 Pt at 3.38 Å and 8 Mg (4 at 3.58 and 4 at 3.75 Å)", "Mg": "2 Pt at 2.70 Å, 2 Ga at 2.86 Å, 4 Mg at 3.14 Å and 4 Sr (2 at 3.58 and 2 at 3.75 Å) [distorted cuboctahedron]", "Pt": "1 Ga at 2.49 Å, 4 Mg at 2.70 Å and 4 Sr at 3.38 Å", "Ga": "1 Pt at 2.49 Å, 4 Mg at 2.86 Å and 4 Sr at 3.36 Å"}, "lowest_mixture_of_other_formulas": [{"formula": "Mg3Pt", "space_group": "P6_3cm", "share_of_atoms": 0.4, "formation_energy_eV_per_atom": -0.62, "structure_is_from": "the Materials Project"}, {"formula": "SrGa2", "space_group": "P6/mmm", "share_of_atoms": 0.3, "formation_energy_eV_per_atom": -0.602, "structure_is_from": "the Materials Project"}, {"formula": "SrMgPt", "space_group": "P4/nmm", "share_of_atoms": 0.3, "formation_energy_eV_per_atom": -0.798, "structure_is_from": "OQMD"}], "energy_above_that_mixture_meV_per_atom": 54}, "structure": {"cell": {"a": 4.435, "c": 11.67}, "sites": [["Sr", "2a", 0, 0, 0], ["Mg", "4b", 0, 0.5, 0.2411], ["Pt", "2a", 0, 0, 0.6086], ["Ga", "2a", 0, 0, 0.3956]], "relaxed_in": "r²SCAN", "before_relaxation": {"source": "a calculated one from the Open Quantum Materials Database", "space_group": "I4mm", "cell": {"a": 4.442, "c": 11.862}, "sites": [["Sr", "2a", 0, 0, 0], ["Mg", "4b", 0, 0.5, 0.2402], ["Pt", "2a", 0, 0, 0.6068], ["Ga", "2a", 0, 0, 0.3944]]}}, "notes_on_the_results": {"notes": ["No moments survive from a start with parallel spins."]}, "run_times": {"relaxation_and_ground_state": ["The learned potential PET-MAD, first guess at the structure, which DFT may not use (5 atoms): 19 s on 4 vCPUs (AMD EPYC).", "Our DFT code, r²SCAN single point, 4 runs (5 atoms): from 8 s (256 k-points, light settings) to 13 s (864 k-points) on 4 vCPUs (AMD EPYC), summing to 44 s.", "Our DFT code, r²SCAN relaxation (5 atoms, 400 k-points, 5 steps): 17 s on 4 vCPUs (AMD EPYC).", "Our DFT code, r²SCAN relaxation (5 atoms, 864 k-points, 4 steps): 10 s on 16 vCPUs (AMD EPYC).", "Our DFT code, r²SCAN single point with band energies (5 atoms, 400 k-points, bands at 184 k-points): 28 s on 4 vCPUs (AMD EPYC).", "Our DFT code, r²SCAN single point with density of states (5 atoms, 147 k-points, 1,176-point k-mesh for the density of states): 17 s on 4 vCPUs (AMD EPYC).", "Our DFT code, r²SCAN+SOC single point with density of states (5 atoms, 147 k-points, 1,176-point k-mesh for the density of states): 12 s on 16 vCPUs (AMD EPYC).", "Together these used 14 vCPU-minutes."]}}